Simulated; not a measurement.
{"formula": "KPaCl6", "space_group": "C2/m", "property": "band gap", "method": {"name": "HSE06, without phonons or spin–orbit coupling, but for the values that name the coupling", "program": "dft", "known_error": "In our three tests on gaps that end in an empty f level, HSE06 without spin–orbit coupling lay 0 to 1.1 eV above the measured optical gap."}, "notes": ["The change that spin–orbit coupling makes to the gap is from HSE06 made self-consistent with it.", "Coordinates of k are in the reciprocal axes of the conventional cell.", "The remaining notes are on the crystal's structure and ground state.", "Few compounds of Pa have been made, so a missing competing phase is likelier than usual."], "caution": "The crystal's structure or ground state is in some doubt; see the notes after the results.", "values": {"band_gap_eV": 4.1, "gap_type": "indirect", "valence_top_at": "Γ", "conduction_bottom_at": "zone-boundary point k = (0, 1, 0.5)", "least_direct_gap_eV": 4.13, "least_direct_gap_at": "Γ", "band_gap_with_spin_orbit_eV": 3.92, "gap_type_with_spin_orbit": "direct, or nearly so", "least_direct_gap_with_spin_orbit_eV": 3.92}, "structure": {"cell": {"a": 7.754, "b": 10.278, "c": 6.363, "beta": 102.75}, "sites": [["K", "2a", 0, 0, 0], ["Pa", "2d", 0, 0.5, 0.5], ["Cl", "4i", 0.2171, 0, 0.6402], ["Cl", "8j", 0.1359, 0.3277, 0.7754]], "relaxed_in": "r²SCAN+rVV10", "starting_structure": "a calculated one from the Alexandria database"}, "ground_state": {"method": "r²SCAN+rVV10", "program": "dft", "energy_above_hull_meV_per_atom": 0, "band_gap_eV": 2.77, "band_gap_with_spin_orbit_eV": 2.63, "magnetic_order": "none"}, "notes_on_the_results": {"notes": ["The remaining notes are on the crystal's structure and ground state.", "The crystal's relaxation moved far from the starting structure.", "The crystal's strongest bonds, judged by their lengths, formed layers before its relaxation, and now form a three-dimensional network."]}, "run_times": {"this_property": ["HSE06 single point with band energies, 2 runs (8 atoms): 23 s (18 k-points, bands at 2 k-points) and 49 s (48 k-points, bands at 5 k-points) on 16 vCPUs (AMD EPYC).", "HSE06+SOC single point with band energies (8 atoms, 18 k-points, bands at 2 k-points): 1.9 min on 16 vCPUs (AMD EPYC).", "Together these used 50 vCPU-minutes."]}}